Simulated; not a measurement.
{"formula": "CsNa2Cu3P2", "space_group": "R-3m", "property": "electric field gradients and quadrupole couplings", "method": {"name": "r²SCAN", "program": "dft", "known_error": "In our tests on 74 crystals, 83 quadrupole couplings of various elements lay typically 10% from the measured ones, and within 25% four times in five, though small ones can be far off."}, "notes": ["The gradients are for atoms at rest. Vzz is the tensor's principal value of largest size. A coupling is the size of eQVzz/h, for the isotope's tabulated quadrupole moment Q (Stone, IAEA, INDC(NDS)-0833, 2021)."], "structure": {"cell": {"a": 5.228, "c": 23.025}, "sites": [["Cs", "3a", 0, 0, 0], ["Na", "6c", 0, 0, 0.4293], ["Cu", "9d", 0.5, 0, 0.5], ["P", "6c", 0, 0, 0.2391]], "relaxed_in": "r²SCAN", "starting_structure": "a calculated one, made by putting other elements into a structure from the Materials Project or the Crystallography Open Database and relaxing it with the learned potential PET-OMat"}, "values": {"sites": {"Cs": {"Vzz_1e21_V_per_m2": -5.3, "asymmetry": 0.0, "isotope": "133Cs", "quadrupole_coupling_size_MHz": 0.439, "highest_NQR_line_MHz": 0.094}, "Na": {"Vzz_1e21_V_per_m2": 1.64, "asymmetry": 0.0, "isotope": "23Na", "quadrupole_coupling_size_MHz": 4.13, "highest_NQR_line_MHz": 2.06}, "Cu": {"Vzz_1e21_V_per_m2": -8.74, "asymmetry": 0.13, "Vzz_axis": "towards a neighbouring P", "isotope": "63Cu", "quadrupole_coupling_size_MHz": 46.5, "highest_NQR_line_MHz": 23.3}, "P": {"Vzz_1e21_V_per_m2": -0.021, "asymmetry": 0.0}}}, "ground_state": {"method": "r²SCAN", "program": "dft", "energy_above_hull_meV_per_atom": 0, "magnetic_order": "none"}, "notes_on_the_results": {"notes": ["Among the atoms of Cu, Vzz lies along 3 different directions.", "By Löwdin's projections, Cu's d orbitals hold 9.78 electrons, and dxy + dx²−y² − (dxz + dyz)/2 − dz² is +0.12, with z along the axis of Vzz. These counts move charge from anions to cations, so they compare only between sites with like neighbours, and to about 0.03 electron. A positive imbalance makes Vzz more positive, but uneven p orbitals, which aren't counted, often outweigh it.", "The remaining notes are on the crystal's structure and ground state.", "At its size, the gap in r²SCAN is typically 20 to 40% too narrow, by our tests, and can be under half the real one."]}, "run_times": {"this_property": ["r²SCAN single point with electric field gradients (8 atoms, 196 k-points): 14 s on 4 vCPUs (Intel Xeon).", "r²SCAN single point (8 atoms, 196 k-points): 16 s on 4 vCPUs (Intel Xeon).", "Together these used 2.0 vCPU-minutes."]}}